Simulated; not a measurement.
{"subject": "2H-MoTe₂ with O on 6.25% of the Te sites (1.6×10²¹ cm⁻³)", "series": ["Dopants on 6.25% of the Te sites of 2H-MoTe₂ (1.6×10²¹ cm⁻³)", "O on Te in 2H-MoTe₂"], "host": {"name": "2H-MoTe₂", "space_group": "P6_3/mmc", "conventional_vectors_ang": {"a": [3.542, 0.0, 0.0], "b": [-1.771, 3.068, 0.0], "c": [0.0, 0.0, 14.181]}, "about": "Its lattice was relaxed beforehand in our DFT code, with r²SCAN+rVV10. It's the bulk layered crystal, and not a monolayer. Where the cell has several layers, only one holds a dopant.", "conduction_edge_at": "0.58 of the way from Γ to K", "valence_edge_at": "Γ"}, "cell": {"about": "One neutral dopant in a periodic cell with the undoped lattice, so the dopants form an ordered array, all of them substitutional, with no pairs, clusters or compensating defects. It doesn't show whether so much can be dissolved, or how much of it would be active in a real sample. In particular, one neutral dopant can't form a negative DX centre by taking another's electron.", "formula": "Mo8Te15O", "nearest_dopants_apart_ang": 7.1, "vectors_ang": [[3.542, -6.135, 0.0], [-3.542, -6.135, 0.0], [0.0, 0.0, -14.181]]}, "structure": {"method": "r²SCAN+rVV10 in VASP 6.6.1 (our patched build), on a k-mesh of 4×4×4, shifted off Γ, with our own optimiser. PBEsol first relaxed 6 starts with no symmetry in a cell of 72 atoms: the dopant on its site, with its neighbours moved out or in, with a bond broken in either of two ways, and shaken. r²SCAN+rVV10 then relaxed the lowest few there, each with the symmetry that it nearly had, and the best once more with no symmetry and a bond stretched. The lowest, and up to three others that might be lower at this concentration, were then relaxed in this cell. A form with less symmetry is taken only if it's lower by about 0.03 eV. In r²SCAN+rVV10, a dopant whose valence differs from the replaced atom's began with a moment, and unless one is given lost it, or was lower without it. A hybrid's own relaxation, which wasn't run, might trap a carrier that this leaves free.", "site": "Te site, beside 3 Mo", "point_group": "3m", "keeps_the_site's_symmetry": true, "dopant's_move_ang": 0.82, "bonds_ang": ["Mo 2.085", "Mo 2.085", "Mo 2.085"], "the_replaced_atom's_bonds_ang": ["Mo 2.722", "Mo 2.722", "Mo 2.722"], "atoms_near_the_dopant_ang": ["O 0.000 0.000 0.000", "Mo 0.000 1.852 0.957", "Mo -1.604 -0.926 0.957", "Mo 1.604 -0.926 0.957", "Te 0.000 0.000 2.974"]}, "lattice_strain": {"method": "r²SCAN+rVV10 in VASP 6.6.1 (our patched build): the doped cell's stress, less the undoped cell's and corrected for the plane waves' cutoff and the forces left on its atoms, over the host's stiffness. This is the strain that would free the cell, to first order, averaged over the dopant's orientations. It includes the free carriers' own effect. The bands below are at the undoped lattice, and the gap's further change is the undoped host's under this strain, in r²SCAN+rVV10.", "known_error": "Against measured lattices, for 17 dopants in Si, Ge, diamond, GaAs, GaSb and two oxides, the median error in the strain over the dopants' density was 0.25 Å³, or 9%, with every sign right, which passed our check. In those oxides, Nb's in SrTiO₃ was 1% too large, and Sn's in In₂O₃ 37% too small. It has no layered host.", "mean_linear_strain_percent": -0.8, "by_axis_percent": {"across c": -1.538, "along c": 0.678}, "linear_strain_over_the_dopants'_density_ang3": -4.93, "gap's_further_change_eV": 0.076}, "bands": {"method": "Each method is a self-consistent run in VASP 6.6.1 (our patched build) on the structure above, with a Gaussian smearing of 0.08 eV and no spin–orbit coupling. Our own script unfolds its orbitals by projecting them on the host's Bloch states. A doped cell's band edge is where most of the weight of the host's edge state has gone, so the dopant's own states may lie in the gap beyond it. Where the dopant splits degenerate states, an edge or valley is the mean of those that fold onto one k-point of the cell. Changes are from the same cell with no dopant, and an edge's own shift is against the mean potential at the cores of the host's atoms beyond the dopant's neighbours. A share on an atom is that of the weight within all the atoms' spheres. Carriers count as free where over half of their orbital (or 35%, if that gives a whole number of them) lies on the host's few states nearest the edge, or nearly all on its nearest dozen, and the edge itself holds some. Two filled orbitals that share one such state evenly count as one. The plane waves reach 430 eV, with the PAW files Mo_sv, O_GW and Te_GW. Levels are from the doped cell's valence edge, and their ranges are over the k-points that were run. The dopant's own are the states with over a quarter of their weight on it, within the energies that were looked at.", "known_error": "For 11 isovalent dopants in tetrahedral hosts and In₂O₃, HSE06's change of gap, with the lattice free, always had the measured sign, and a median error of 0.02 eV, or 18% (15 to 34% in the meta-GGAs). It missed our check on the differences between one host's dopants. In our tests on F in ZnO and Al in Si, a cutoff of 620 eV with finer grids moved the meta-GGAs' change of gap, Fermi level and mass by at most 1%. For Al in 54 atoms of Si, a finer k-mesh moved HSE06's by 3%, 1% and under 1%. The array's shape matters. For 147 dopants in two shapes of cell, scaled to one concentration, r²SCAN's change of gap differed by a median of 0.012 eV (28% of it), and for one in ten by over 0.04 eV, or more than its own size.", "HSE06, a screened hybrid": {"k_mesh": "3×3×3, through Γ", "spin": "It was run without spin.", "outcome": "It gives no free carriers.", "undoped_gap_eV": 1.18, "gap_change_eV": -0.193, "conduction_edge": {"shift_eV": 0.133, "weight_kept_percent": 70, "on_the_dopant_percent": 0.7}, "valence_edge": {"shift_eV": 0.326, "weight_kept_percent": 62, "on_the_dopant_percent": 11.0, "split_between": [{"shift_eV": -0.479, "weight_percent": 26}, {"shift_eV": 0.326, "weight_percent": 62}]}, "gap_between_the_cell's_filled_and_empty_bands_at_the_k_points_run_eV": 0.5, "next_valleys": [{"band": "conduction", "at": "K", "from_the_edge_when_undoped_eV": 0.175, "change_eV": null}, {"band": "valence", "at": "K", "from_the_edge_when_undoped_eV": 0.054, "change_eV": 0.308}], "conduction_band_at_the_level_that_one_electron_for_each_dopant_would_reach": {"slope_over_the_undoped_band's": 0.68, "at_each_pair_of_k_points": [0.65, 0.65, 0.73], "with_only_the_seven_nearest_put_down_to_the_array": 0.65, "with_the_array's_own_slowing": 0.56, "weight_kept_percent": 70, "on_the_dopant_percent": 1.4, "mostly_in_its_shell": "p", "on_the_replaced_atom_when_undoped_percent": 1.4}, "impurity_bands_in_the_gap": [{"mean_eV": 0.92, "range_eV": [0.5, 1.05], "filled_percent": 0, "on_the_dopant_percent": 0, "on_its_neighbours_percent": 78, "can_hold_electrons": 2}], "energies_looked_at_eV": [-1.5, 2.2], "notes": ["The cell's own gap is narrower than that between these edges, since other states lie between them."]}, "r²SCAN, a meta-GGA": {"k_mesh": "6×6×6, shifted off Γ", "spin": "It was run without spin.", "outcome": "It gives no free carriers.", "undoped_gap_eV": 0.878, "gap_change_eV": -0.21, "conduction_edge": {"shift_eV": 0.121, "weight_kept_percent": 69, "on_the_dopant_percent": 0.8}, "valence_edge": {"shift_eV": 0.331, "weight_kept_percent": 61, "on_the_dopant_percent": 12.0, "split_between": [{"shift_eV": -0.436, "weight_percent": 28}, {"shift_eV": 0.331, "weight_percent": 61}]}, "gap_between_the_cell's_filled_and_empty_bands_at_the_k_points_run_eV": 0.216, "next_valleys": [{"band": "conduction", "at": "K", "from_the_edge_when_undoped_eV": 0.139, "change_eV": -0.257}, {"band": "valence", "at": "K", "from_the_edge_when_undoped_eV": 0.071, "change_eV": 0.321}], "conduction_band_at_the_level_that_one_electron_for_each_dopant_would_reach": {"slope_over_the_undoped_band's": 0.66, "at_each_pair_of_k_points": [0.96, 0.54, 0.57, 0.7], "with_only_the_seven_nearest_put_down_to_the_array": 0.62, "with_the_array's_own_slowing": 0.6, "weight_kept_percent": 74, "on_the_dopant_percent": 1.3, "mostly_in_its_shell": "p", "on_the_replaced_atom_when_undoped_percent": 1.0}, "impurity_bands_in_the_gap": [{"mean_eV": 0.53, "range_eV": [0.22, 0.7], "filled_percent": 0, "on_the_dopant_percent": 0, "on_its_neighbours_percent": 76, "can_hold_electrons": 2}], "energies_looked_at_eV": [-1.5, 1.8], "notes": ["The cell's own gap is narrower than that between these edges, since other states lie between them."]}, "TASK, a meta-GGA made for band gaps": {"k_mesh": "6×6×6, shifted off Γ", "spin": "It was run without spin.", "outcome": "It gives no free carriers.", "undoped_gap_eV": 1.085, "gap_change_eV": -0.25, "conduction_edge": {"shift_eV": 0.106, "weight_kept_percent": 69, "on_the_dopant_percent": 1.1, "split_between": [{"shift_eV": 0.107, "weight_percent": 71}, {"shift_eV": 0.393, "weight_percent": 8}]}, "valence_edge": {"shift_eV": 0.356, "weight_kept_percent": 59, "on_the_dopant_percent": 12.0, "split_between": [{"shift_eV": -0.428, "weight_percent": 31}, {"shift_eV": 0.356, "weight_percent": 59}]}, "gap_between_the_cell's_filled_and_empty_bands_at_the_k_points_run_eV": 0.292, "next_valleys": [{"band": "conduction", "at": "K", "from_the_edge_when_undoped_eV": 0.027, "change_eV": -0.245}, {"band": "valence", "at": "K", "from_the_edge_when_undoped_eV": 0.04, "change_eV": 0.343}], "conduction_band_at_the_level_that_one_electron_for_each_dopant_would_reach": {"slope_over_the_undoped_band's": 0.48, "at_each_pair_of_k_points": [0.9, 0.23, 0.53], "with_only_the_seven_nearest_put_down_to_the_array": 0.44, "with_the_array's_own_slowing": 0.46, "weight_kept_percent": 66, "on_the_dopant_percent": 1.6, "mostly_in_its_shell": "p", "on_the_replaced_atom_when_undoped_percent": 1.0}, "impurity_bands_in_the_gap": [{"mean_eV": 0.61, "range_eV": [0.29, 0.78], "filled_percent": 0, "on_the_dopant_percent": 0, "on_its_neighbours_percent": 76, "can_hold_electrons": 2}], "energies_looked_at_eV": [-1.5, 1.9], "notes": ["The cell's own gap is narrower than that between these edges, since other states lie between them."]}, "LAK, a meta-GGA made for gaps and bonding": {"k_mesh": "6×6×6, shifted off Γ", "spin": "It was run without spin.", "outcome": "It gives no free carriers.", "undoped_gap_eV": 0.941, "gap_change_eV": -0.207, "conduction_edge": {"shift_eV": 0.12, "weight_kept_percent": 71, "on_the_dopant_percent": 0.9}, "valence_edge": {"shift_eV": 0.327, "weight_kept_percent": 61, "on_the_dopant_percent": 12.0, "split_between": [{"shift_eV": -0.444, "weight_percent": 28}, {"shift_eV": 0.327, "weight_percent": 61}]}, "gap_between_the_cell's_filled_and_empty_bands_at_the_k_points_run_eV": 0.294, "next_valleys": [{"band": "conduction", "at": "K", "from_the_edge_when_undoped_eV": 0.172, "change_eV": -0.265}, {"band": "valence", "at": "K", "from_the_edge_when_undoped_eV": 0.025, "change_eV": 0.321}], "conduction_band_at_the_level_that_one_electron_for_each_dopant_would_reach": {"slope_over_the_undoped_band's": 0.64, "at_each_pair_of_k_points": [0.9, 0.53, 0.54, 0.7], "with_only_the_seven_nearest_put_down_to_the_array": 0.6, "with_the_array's_own_slowing": 0.57, "weight_kept_percent": 75, "on_the_dopant_percent": 1.5, "mostly_in_its_shell": "p", "on_the_replaced_atom_when_undoped_percent": 1.1}, "impurity_bands_in_the_gap": [{"mean_eV": 0.59, "range_eV": [0.29, 0.76], "filled_percent": 0, "on_the_dopant_percent": 0, "on_its_neighbours_percent": 77, "can_hold_electrons": 2}], "energies_looked_at_eV": [-1.5, 1.9], "notes": ["The cell's own gap is narrower than that between these edges, since other states lie between them."]}, "agreement": "The methods agree on the number of free carriers. At the undoped lattice the gap narrows in HSE06, r²SCAN, TASK and LAK."}, "run_times": ["PBEsol relaxation of a doped cell in VASP, 6 runs (72 atoms): 866 to 2,040 s each on 16 vCPUs (AMD EPYC).", "r²SCAN+rVV10 relaxation of a doped cell in VASP, 2 runs (72 atoms): 1,107 to 3,247 s each on 32 vCPUs (AMD EPYC).", "r²SCAN+rVV10 relaxation of a doped cell in VASP (24 atoms): 502 s on 16 vCPUs (AMD EPYC).", "r²SCAN+rVV10 stress of the doped cell in VASP (24 atoms): 712 s on 16 vCPUs (AMD EPYC).", "r²SCAN+rVV10 stress of the undoped cell in VASP (24 atoms): 781 s on 16 vCPUs (Intel Xeon).", "r²SCAN bands of the doped cell in VASP (24 atoms): 711 s on 16 vCPUs (AMD EPYC).", "r²SCAN bands of the undoped cell in VASP (24 atoms): 557 s on 16 vCPUs (AMD EPYC).", "TASK bands of the doped cell in VASP (24 atoms): 471 s on 16 vCPUs (AMD EPYC).", "TASK bands of the undoped cell in VASP (24 atoms): 303 s on 16 vCPUs (AMD EPYC).", "LAK bands of the doped cell in VASP (24 atoms): 677 s on 16 vCPUs (Intel Xeon).", "LAK bands of the undoped cell in VASP (24 atoms): 514 s on 16 vCPUs (AMD EPYC).", "HSE06 bands of the doped cell in VASP (24 atoms): 3,148 s on 32 vCPUs (AMD EPYC).", "HSE06 bands of the undoped cell in VASP (24 atoms): 2,098 s on 32 vCPUs (AMD EPYC)."]}